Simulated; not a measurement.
{"defect": "interstitial O", "place": "3.2 Å into the GaN from interface 1, the Ga face, (0001), of GaN under Al₂O₃", "stack": "Al₂O₃ on GaN(0001)", "series": ["interstitial O in a stack of Al₂O₃ on GaN(0001), by its depth at interface 1, the Ga face, (0001), of GaN under Al₂O₃"], "model": "The clean cell has 285 atoms and is 11.5 × 11.5 Å in the plane. It repeats 13 Å of GaN and 11 Å of amorphous Al₂O₃, with no vacuum. The cell is a periodic stack of 13 Å of GaN(0001), at its own r²SCAN lattice in the plane, and 11 Å of amorphous Al₂O₃, of about 3.2 g/cm³. The channel's two faces have 14 Ga–O, 12 N–Al, 3 N–H and 1 Ga–H bonds. The film has just enough oxygen to close every shell. The learned potentials NEP89 and PET-MAD melted the film and cooled it over about 110 ps, with restraints that kept the faces' chosen bonds, the layers and a small dipole, and hindered its crystallising. It was chosen from several such quenches for a clean gap and a weak field in the channel, in r²SCAN. r²SCAN made and undid 24 defects in it, to let it settle, and relaxed its atoms and its period. A real interface has many local structures, and this is only one model. The disorder of so small a cell leaves a built-in field of about 0.9 V/nm in the film, in HSE06, which shifts its levels with depth. The Al₂O₃ has partly ordered, following the crystal, with its O in five planes, so it is no true glass, though its band edges are taken as the glass's.", "method": "Plane-wave PAW DFT in our DFT code, with waves that fade out about a cutoff of 510 eV and end at 561, the one k-point (¼, ¼, ¼) and 0.01 eV of Gaussian smearing. The meta-GGA r²SCAN and the screened hybrid HSE06 each relaxed all the atoms, at a fixed lattice. The learned potential PET-MAD, which knows no charge, relaxed 80 starts near this site and proposed 32 forms. Rough neutral single points, and then the relaxed states' orbitals, suggested which charges could be stable with the Fermi level between about -0.2 and 3.5 eV on HSE06's scale below. No charge past ±4 was tried, nor past ±2 in a cell that differs from the clean one only by an O atom or an added H. r²SCAN relaxed the likeliest forms, and some that were built by rule, with the charge +2, +1 or 0. In each charge that it held, it also relaxed any new form among the lowest two that another learned potential found from those forms and 32 or more distortions. That search had two rounds, whose starts and forms are counted together, repeats included. The second had more and other distortions, and handed up to twice as many forms to r²SCAN. HSE06 relaxed the lowest of them and further starts, with the charge +2, +1 or 0. Each charge's lowest state was then solved again, in every functional, with a free spin and a search for lower electronic states. A charge counts only if it stays at the defect. Its periodic images are removed by this study's own solution of Komsa and Pasquarello's model, with a Gaussian charge and a fitted dipole between layers of calculated permittivity, lined up at the far atoms. As a check, HSE06 relaxed each state again in a cell of twice the area, without that search. A layer's band edges are calculated apart, in the same functional on a k-mesh, and lined up by the potential at its inner atoms. They are the bulk material's, and lack a thin layer's confinement, though a monolayer's are those of the lone sheet. A crystal's have r²SCAN's shift from spin–orbit coupling, which nothing else has, and a glass's lie in the tails of its bands. No energy has vibrations or temperature.", "known_errors": "Against 10 measured levels of dangling bonds at Si and SiC under SiO₂, HSE06 was 0.58 eV off on average (28% of the gap). That failed our check, as it did no better between like cases than predicting no change. On Si its +1/0 levels were on average 0.31 eV too low (28%), and its 0/−1 levels 0.13 eV too high (12%). On SiC those of a C adatom over a second-layer C, which may not be the measured centre, were 2.01 eV too high (62%). On the hollow site, which was tried afterwards, its +1/0 level was 0.43 eV too low (13%), and its 0/−1 level 0.92 eV too high (28%). Against 46 measured levels of main-group defects in bulk crystals, placed in the middle of such stacks' channels, HSE06 gave a value for 43, and was 0.13 eV off on average (7% of the gap). That missed our marks, but beat predicting no change between like cases. Against 24 measured levels of transition metals placed likewise, HSE06 was 0.18 eV off on average (13% of the gap). That passed our check. Against 9 measured levels in insulators, which are less surely assigned, HSE06 gave a value for 7, and was 0.54 eV off on average (8% of the insulator's calculated gap), mostly too low. That missed our marks, but beat predicting no change between like cases. Against 36 measured valence offsets at insulators, HSE06 was 0.73 eV off on average (36% of their size), mostly too low. That missed our marks, but beat predicting no change between like cases. HSE06's isotropic hyperfine couplings were a median of 22% from 9 measured ones. That missed our marks, but beat predicting no change between like cases. This stack's HSE06 barrier for holes from GaN into amorphous Al₂O₃, at its (0001) face, is 0.65 eV (60%) under the median of 5 laboratories' measurements, which span 1.4 eV. This stack's HSE06 barrier for holes from GaN into amorphous Al₂O₃, at its (000-1) face, is 0.56 eV (28%) under one laboratory's measurement. This stack's HSE06 barrier for electrons from GaN into amorphous Al₂O₃, at its (0001) face, is 0.40 eV (18%) under one laboratory's measurement. A 4×4 k-mesh moved r²SCAN's formation energies of seven defects by up to 0.03 eV (about 1%) in a stack on Si that is 12 Å wide, and a Si vacancy's by 0.18 eV (about 5%) in one of 11 Å. The search for forms had one round unless the method says two, and it can miss a lower one, above all in a glass. After one round, a harder search put some charge over 0.1 eV lower in r²SCAN in 18 of 70 random defects, by 0.55 eV on average (19% of those formation energies) and up to 1.3. After two, a third round did so in 8 of 50 others, by 0.47 eV on average (23% of those formation energies) and up to 1.0. A state with fewer than two unpaired electrons had our DFT code's light search for lower electronic states, and its standard one lowered none of 180 such states. In 139 defects, VASP's r²SCAN levels on the same structures differed by 0.02 eV on average (0.8% of the first layer's HSE06 gap).", "notes": ["In HSE06 these atoms have left their sites in the clean stack, by up to 2.7 Å: in charge +2 and +1, N93. The energies and levels of such a charge include that rearrangement.", "In HSE06's charge +2 and +1 the added atom has pushed one of the stack's own over 2 Å away. The place given is the added atom's, and the trap may lie several Å from it."], "conventions": "Edges, levels and orbitals count from each functional's own valence edge of GaN, where that layer comes nearest to the defect. A formation energy has the Fermi level there, and exchanges atoms with O₂ molecules. Atoms keep their numbers in the clean stack. The near atoms' places count from the defect's centre, with z across the layers. Each is at its periodic image nearest that, so a bond may cross the cell's edge. An IAO charge is an atom's charge in our DFT code's intrinsic atomic orbitals. A distortion includes any shift of whole layers against each other, which so small a cell can exaggerate.", "band_edges_eV": {"HSE06": {"GaN": {"valence": 0.0, "conduction": 3.21}, "amorphous Al₂O₃": {"valence": -0.4, "conduction": 5.04}}, "HISS": {"GaN": {"valence": 0.0, "conduction": 4.06}, "amorphous Al₂O₃": {"valence": -0.64, "conduction": 5.87}}, "TASK": {"GaN": {"valence": 0.0, "conduction": 3.11}, "amorphous Al₂O₃": {"valence": -0.24, "conduction": 5.88}}, "r²SCAN": {"GaN": {"valence": 0.0, "conduction": 2.36}, "amorphous Al₂O₃": {"valence": -0.13, "conduction": 4.24}}, "G₀W₀ from HSE06, in the bulk crystal, on HSE06's scale, with no like correction to the defect's levels": {"known_error": "G₀W₀'s edges aren't shown to be better than the hybrids'. It has no vertex terms or vibrations, its gap of Si is 1.41 eV, or 26% over the 1.12 measured at room temperature, and a start from r²SCAN made seven crystals' gaps 6 to 15% narrower.", "GaN": {"valence": -0.8, "conduction": 3.11}}}, "lowest held charges as the Fermi level rises through the gap of GaN": {"HSE06": ["+2", "0"], "HISS": ["+2", "0"], "TASK": ["+2", "0"], "r²SCAN": ["+2", "0"]}, "charge_transition_levels": [{"charges": "+2/+1", "eV": {"HSE06": 1.29, "HISS": 1.66, "TASK": 0.93, "r²SCAN": 0.79}, "against GaN": {"in the gap": ["HSE06", "HISS", "TASK", "r²SCAN"]}, "in_HSE06": {"both_charges_can_be_the_lowest": false, "note": "The two charges differ in their bonds, so the distortion and any relaxation energy include that rebonding, which may have a barrier.", "from the edges of GaN, eV": {"over_valence": 1.29, "under_conduction": 1.92}, "from the edges of amorphous Al₂O₃, eV": {"over_valence": 1.69, "under_conduction": 3.75}, "at the fixed atoms of charge +2": {"vertical_level_eV": 2.29, "relaxation_energy_eV": 1.0}, "at the fixed atoms of charge +1": {"vertical_level_eV": 0.15, "relaxation_energy_eV": 1.15}, "eV in a cell of twice the area": 1.24}}, {"charges": "+2/0", "eV": {"HSE06": 1.19, "HISS": 1.56, "TASK": 0.77, "r²SCAN": 0.69}, "against GaN": {"in the gap": ["HSE06", "HISS", "TASK", "r²SCAN"]}, "in_HSE06": {"both_charges_can_be_the_lowest": true, "mass_weighted_distortion_angstrom_root_u": 13.0, "note": "The two charges differ in their bonds, so the distortion and any relaxation energy include that rebonding, which may have a barrier.", "from the edges of GaN, eV": {"over_valence": 1.19, "under_conduction": 2.02}, "from the edges of amorphous Al₂O₃, eV": {"over_valence": 1.58, "under_conduction": 3.85}, "eV in a cell of twice the area": 1.16}}, {"charges": "+1/0", "eV": {"HSE06": 1.09, "HISS": 1.47, "TASK": 0.61, "r²SCAN": 0.59}, "against GaN": {"in the gap": ["HSE06", "HISS", "TASK", "r²SCAN"]}, "in_HSE06": {"both_charges_can_be_the_lowest": false, "mass_weighted_distortion_angstrom_root_u": 12.1, "note": "The two charges differ in their bonds, so the distortion and any relaxation energy include that rebonding, which may have a barrier.", "from the edges of GaN, eV": {"over_valence": 1.09, "under_conduction": 2.13}, "from the edges of amorphous Al₂O₃, eV": {"over_valence": 1.48, "under_conduction": 3.96}, "eV in a cell of twice the area": 1.08}}], "U = E(q+1) + E(q−1) − 2E(q), in eV, by q": {"+1": {"HSE06": -0.21, "HISS": -0.19, "TASK": -0.32, "r²SCAN": -0.2}}, "charge_states": [{"charge": "+2", "formation_energy_eV": {"HSE06": -0.88, "HISS": -1.8, "r²SCAN": -0.01}, "in_HSE06": {"net_spin_moment_mu_B": 2, "atoms": [{"atom": "O286", "bonds_angstrom": {"Ga78": 1.968, "Ga109": 2.034, "Ga118": 2.058, "Ga108": 2.082}, "bond_angles_degrees": [103.9, 105.5, 110.6, 111.1, 111.7, 113.6], "iao_charge": -0.7}, {"atom": "N63", "bonds_angstrom": {"N93": 1.257, "Ga81": 1.967, "Ga48": 1.982}, "bond_angles_degrees": [108.2, 119.9, 131.9], "iao_charge": -0.27, "iao_charge_in_the_clean_stack": -0.85}, {"atom": "N93", "bonds_angstrom": {"N63": 1.257, "Ga78": 1.933, "Ga77": 1.979}, "bond_angles_degrees": [109.0, 112.0, 137.7], "iao_charge": -0.31, "iao_charge_in_the_clean_stack": -0.85}, {"atom": "Ga77", "bonds_angstrom": {"N61": 1.894, "N62": 1.908, "N92": 1.916, "N93": 1.979}, "bond_angles_degrees": [93.6, 96.5, 113.7, 114.0, 116.5, 118.3], "iao_charge": 0.88, "iao_charge_in_the_clean_stack": 0.85}, {"atom": "Ga78", "bonds_angstrom": {"N73": 1.876, "N64": 1.883, "N93": 1.933, "O286": 1.968}, "bond_angles_degrees": [92.6, 98.0, 113.4, 114.9, 116.0, 118.0], "iao_charge": 0.93, "iao_charge_in_the_clean_stack": 0.85}, {"atom": "Ga108", "bonds_angstrom": {"N92": 1.92, "N96": 1.927, "N123": 1.929, "O286": 2.082}, "bond_angles_degrees": [102.3, 107.7, 108.1, 110.1, 111.6, 116.1], "iao_charge": 0.92, "iao_charge_in_the_clean_stack": 0.85}, {"atom": "Ga109", "bonds_angstrom": {"N94": 1.907, "N97": 1.918, "N124": 1.928, "O286": 2.034}, "bond_angles_degrees": [104.0, 104.4, 107.6, 111.8, 113.7, 114.4], "iao_charge": 0.91, "iao_charge_in_the_clean_stack": 0.85}, {"atom": "Ga118", "bonds_angstrom": {"N104": 1.906, "N103": 1.917, "N133": 1.918, "O286": 2.058}, "bond_angles_degrees": [104.0, 105.0, 105.1, 112.9, 114.1, 114.4], "iao_charge": 0.9, "iao_charge_in_the_clean_stack": 0.85}], "new_bonds_angstrom": {"N63–N93": 1.26, "Ga77–N93": 1.98, "Ga78–O286": 1.97, "Ga108–O286": 2.08, "Ga109–O286": 2.03, "Ga118–O286": 2.06}, "broken_bonds_angstrom": {"N63–Ga77": 2.67, "N63–Ga78": 2.67, "N93–Ga108": 2.83, "N93–Ga109": 4.38, "N93–Ga118": 4.1}, "largest_move_of_a_host_atom_angstrom": {"within 5 Å": 2.73, "beyond": 0.37}, "hirshfeld_spins": {"N63": 0.76, "N93": 0.69}, "hyperfine_couplings_MHz": [{"atom": "Ga78", "isotope": "Ga-69", "isotropic": 102.9, "principal_values": [90.6, 92.0, 126.1]}, {"atom": "Ga81", "isotope": "Ga-69", "isotropic": 44.2, "principal_values": [32.1, 32.5, 68.0]}, {"atom": "Ga77", "isotope": "Ga-69", "isotropic": 39.8, "principal_values": [29.4, 29.5, 60.6]}, {"atom": "Ga48", "isotope": "Ga-69", "isotropic": 30.2, "principal_values": [18.7, 19.6, 52.3]}], "localised_orbitals": [{"eV": -0.74, "spin": "up", "filling": 1.0, "share_on_the_near_atoms": 0.29, "largest_shares": {"N93": 0.23, "N63": 0.17, "N36": 0.04, "N67": 0.04}}], "included_correction_for_periodic_images_eV": 0.4, "near_atoms_angstrom": {"O286": [0.47, 0.15, -0.79], "Ga118": [-1.4, -0.43, -0.15], "N133": [-1.3, -0.41, 1.76], "Ga109": [1.0, 2.02, -0.17], "Ga138": [0.53, 0.07, 2.21], "Ga108": [1.93, -1.24, -0.27], "N124": [1.0, 1.88, 1.76], "Ga78": [0.28, 0.29, -2.74], "N123": [1.9, -1.16, 1.66], "N104": [-2.57, 0.88, -0.9], "N103": [-1.64, -2.19, -0.86], "N94": [-0.35, 3.16, -0.87], "N92": [1.38, -3.0, -0.79], "Ga119": [-2.12, 2.65, -0.21], "Ga106": [-0.38, -3.51, -0.11], "N93": [1.39, -1.27, -3.04], "N73": [-1.31, -0.39, -3.47], "N97": [2.72, 2.41, -0.91], "N96": [3.62, -0.63, -0.98], "N64": [0.96, 1.89, -3.45], "Ga77": [1.3, -3.22, -2.7], "N63": [2.31, -1.04, -3.87], "Ga81": [3.93, -0.56, -2.87], "N61": [-0.39, -3.5, -3.5], "N62": [2.72, -4.2, -3.5], "Ga48": [1.93, -1.15, -5.82]}}, "change of HSE06's formation energy in a cell of twice the area, eV": 0.01, "higher_forms_without_the_electronic_search": {"r²SCAN": [{"eV_higher": 0.04, "net_spin_moment_mu_B": 2, "new_bonds_angstrom": {"Ga48–N93": 1.98, "N63–N93": 1.27, "Ga77–N93": 1.97, "Ga78–O286": 1.97, "Ga108–O286": 2.08, "Ga109–O286": 2.04, "Ga118–O286": 2.06}, "broken_bonds_angstrom": {"Ga48–N63": 2.79, "N63–Ga77": 2.66, "Ga78–N93": 2.67, "N93–Ga108": 3.63, "N93–Ga109": 5.28, "N93–Ga118": 4.99}}, {"eV_higher": 0.24, "net_spin_moment_mu_B": 2, "new_bonds_angstrom": {"N63–N93": 1.27, "Ga77–N93": 1.95, "Ga78–O286": 1.99, "Ga81–N93": 1.95, "Ga108–O286": 2.08, "Ga109–O286": 2.07, "Ga118–O286": 2.1}, "broken_bonds_angstrom": {"N63–Ga77": 2.69, "N63–Ga81": 2.69, "Ga78–N93": 2.7, "N93–Ga108": 2.88, "N93–Ga109": 4.74, "N93–Ga118": 4.77}}, {"eV_higher": 0.68, "net_spin_moment_mu_B": 0, "new_bonds_angstrom": {"N63–N93": 1.26, "Ga77–N93": 1.95, "Ga78–O286": 1.95, "Ga108–O286": 2.07, "Ga109–O286": 2.03, "Ga118–O286": 2.05}, "broken_bonds_angstrom": {"N63–Ga77": 2.63, "N63–Ga78": 2.69, "N93–Ga108": 2.84, "N93–Ga109": 4.47, "N93–Ga118": 4.14}}, {"eV_higher": 0.84, "net_spin_moment_mu_B": 0, "new_bonds_angstrom": {"N63–N93": 1.26, "Ga77–N93": 2.29, "Ga78–O286": 2.0, "Ga108–O286": 2.13, "Ga109–O286": 1.99, "Ga118–O286": 2.01, "Al178–O217": 2.28}, "broken_bonds_angstrom": {"N63–Ga77": 2.51, "N63–Ga78": 2.75, "N93–Ga109": 3.99, "N93–Ga118": 3.92}}, {"eV_higher": 2.04, "net_spin_moment_mu_B": 0, "new_bonds_angstrom": {"Ga78–O286": 1.96, "N93–O286": 1.35, "Ga118–O286": 1.99}, "broken_bonds_angstrom": {"Ga78–N93": 2.79, "N93–Ga118": 2.69}}, {"eV_higher": 2.08, "net_spin_moment_mu_B": 0, "new_bonds_angstrom": {"N103–O286": 1.35, "Ga106–O286": 1.96, "Ga118–O286": 1.96}, "broken_bonds_angstrom": {"N103–Ga106": 2.71, "N103–Ga118": 2.69}}, {"eV_higher": 2.2, "net_spin_moment_mu_B": 0, "new_bonds_angstrom": {"N92–O286": 1.35, "Ga106–O286": 1.96, "Ga108–O286": 1.96}, "broken_bonds_angstrom": {"N92–Ga106": 2.74, "N92–Ga108": 2.66}}]}}, {"charge": "+1", "formation_energy_eV": {"HSE06": 0.41, "HISS": -0.14, "r²SCAN": 0.78}, "in_HSE06": {"net_spin_moment_mu_B": 1, "atoms": [{"atom": "O286", "bonds_angstrom": {"Ga109": 1.983, "Ga118": 1.996, "Ga78": 2.001, "Ga108": 2.121}, "bond_angles_degrees": [99.9, 105.1, 107.6, 111.4, 113.1, 117.7], "iao_charge": -0.71}, {"atom": "N63", "bonds_angstrom": {"N93": 1.35, "Ga81": 1.887, "Ga48": 1.932}, "bond_angles_degrees": [104.6, 126.0, 129.3], "iao_charge": -0.35, "iao_charge_in_the_clean_stack": -0.85}, {"atom": "Ga77", "bonds_angstrom": {"N61": 1.898, "N62": 1.931, "N92": 1.931, "N93": 1.932}, "bond_angles_degrees": [87.9, 104.6, 112.6, 113.6, 117.6, 118.2], "iao_charge": 0.88, "iao_charge_in_the_clean_stack": 0.85}, {"atom": "Ga78", "bonds_angstrom": {"N93": 1.874, "N73": 1.881, "N64": 1.901, "O286": 2.001}, "bond_angles_degrees": [86.7, 106.3, 110.5, 114.8, 116.7, 118.1], "iao_charge": 0.93, "iao_charge_in_the_clean_stack": 0.85}, {"atom": "N93", "bonds_angstrom": {"N63": 1.35, "Ga78": 1.874, "Ga77": 1.932, "Ga108": 2.287}, "bond_angles_degrees": [90.4, 98.2, 102.2, 105.8, 126.8, 136.9], "iao_charge": -0.55, "iao_charge_in_the_clean_stack": -0.85}, {"atom": "Ga109", "bonds_angstrom": {"N94": 1.909, "N97": 1.922, "N124": 1.934, "O286": 1.983}, "bond_angles_degrees": [103.3, 103.9, 109.7, 112.0, 112.9, 114.2], "iao_charge": 0.91, "iao_charge_in_the_clean_stack": 0.85}, {"atom": "Ga118", "bonds_angstrom": {"N104": 1.909, "N103": 1.923, "N133": 1.924, "O286": 1.996}, "bond_angles_degrees": [103.0, 105.1, 106.8, 112.3, 114.2, 114.3], "iao_charge": 0.9, "iao_charge_in_the_clean_stack": 0.85}], "new_bonds_angstrom": {"N63–N93": 1.35, "Ga77–N93": 1.93, "Ga78–O286": 2.0, "Ga108–O286": 2.12, "Ga109–O286": 1.98, "Ga118–O286": 2.0, "Al178–O217": 2.28}, "broken_bonds_angstrom": {"N63–Ga77": 2.58, "N63–Ga78": 2.59, "N93–Ga109": 4.16, "N93–Ga118": 3.92}, "largest_move_of_a_host_atom_angstrom": {"within 5 Å": 2.49, "beyond": 0.19}, "hirshfeld_spins": {"N63": 0.55, "N93": 0.2}, "hyperfine_couplings_MHz": [{"atom": "Ga78", "isotope": "Ga-69", "isotropic": 301.6, "principal_values": [280.3, 281.6, 342.9]}, {"atom": "Ga77", "isotope": "Ga-69", "isotropic": 117.4, "principal_values": [99.8, 100.8, 151.7]}, {"atom": "N63", "isotope": "N-14", "isotropic": 29.4, "principal_values": [-4.8, -3.3, 96.2]}, {"atom": "Ga48", "isotope": "Ga-69", "isotropic": -70.9, "principal_values": [-77.6, -69.9, -65.1]}], "localised_orbitals": [{"eV": -0.33, "spin": "up", "filling": 1.0, "share_on_the_near_atoms": 0.32, "largest_shares": {"N63": 0.33, "N93": 0.23, "N92": 0.07}}, {"eV": 0.18, "spin": "up", "filling": 1.0, "share_on_the_near_atoms": 0.51, "largest_shares": {"N93": 0.39, "N63": 0.18}}, {"eV": 0.37, "spin": "down", "filling": 1.0, "share_on_the_near_atoms": 0.5, "largest_shares": {"N93": 0.39, "N63": 0.2}}], "included_correction_for_periodic_images_eV": 0.1, "near_atoms_angstrom": {"O286": [0.39, 0.21, -0.77], "Ga118": [-1.4, -0.42, -0.16], "Ga138": [0.54, 0.05, 2.16], "N133": [-1.31, -0.4, 1.76], "Ga109": [0.98, 2.01, -0.17], "Ga108": [1.92, -1.23, -0.49], "N123": [1.89, -1.16, 1.55], "N124": [1.0, 1.89, 1.75], "Ga78": [0.29, 0.24, -2.76], "N103": [-1.64, -2.19, -0.87], "N104": [-2.59, 0.89, -0.89], "N94": [-0.37, 3.17, -0.87], "N93": [1.44, -1.24, -2.73], "Ga119": [-2.13, 2.65, -0.21], "N92": [1.37, -3.07, -0.78], "Ga106": [-0.39, -3.52, -0.13], "N97": [2.71, 2.4, -0.91], "N73": [-1.34, -0.38, -3.48], "N64": [0.95, 1.88, -3.45], "Ga77": [1.28, -3.16, -2.7], "N63": [2.32, -1.04, -3.74], "Ga81": [3.93, -0.56, -2.89], "N61": [-0.4, -3.51, -3.51], "Ga48": [1.92, -1.16, -5.63], "N62": [2.71, -4.19, -3.49]}}, "change of HSE06's formation energy in a cell of twice the area, eV": -0.04, "higher_forms_without_the_electronic_search": {"HSE06": [{"eV_higher": 0.07, "net_spin_moment_mu_B": 1, "new_bonds_angstrom": {"N63–N93": 1.35, "Ga78–O286": 2.03, "Ga108–O286": 2.23, "Ga109–O286": 1.94, "Ga118–O286": 1.95}, "broken_bonds_angstrom": {"N63–Ga78": 2.83, "N93–Ga109": 3.78, "N93–Ga118": 3.79}}], "r²SCAN": [{"eV_higher": 0.07, "net_spin_moment_mu_B": 1, "new_bonds_angstrom": {"N63–N93": 1.36, "Ga78–O286": 2.04, "Ga108–O286": 2.23, "Ga109–O286": 1.94, "Ga118–O286": 1.95, "O155–Al213": 2.24, "Al178–O217": 2.27}, "broken_bonds_angstrom": {"N63–Ga78": 2.84, "N93–Ga109": 3.78, "N93–Ga118": 3.79}}, {"eV_higher": 0.22, "net_spin_moment_mu_B": 1, "new_bonds_angstrom": {"Ga78–O286": 1.95, "N93–O286": 1.35, "Ga108–O286": 1.96}, "broken_bonds_angstrom": {"Ga78–N93": 2.79, "N93–Ga108": 2.69}}, {"eV_higher": 0.32, "net_spin_moment_mu_B": 1, "new_bonds_angstrom": {"N93–O286": 1.36, "Ga108–O286": 1.98, "Ga118–O286": 1.97}, "broken_bonds_angstrom": {"N93–Ga108": 2.68, "N93–Ga118": 2.74}}, {"eV_higher": 0.35, "net_spin_moment_mu_B": 1, "new_bonds_angstrom": {"N103–O286": 1.36, "Ga106–O286": 1.95, "Ga118–O286": 1.96}, "broken_bonds_angstrom": {"N103–Ga106": 2.73, "N103–Ga118": 2.68}}, {"eV_higher": 0.51, "net_spin_moment_mu_B": 1, "new_bonds_angstrom": {"Ga77–O286": 1.95, "N92–O286": 1.35, "Ga106–O286": 1.98}, "broken_bonds_angstrom": {"Ga77–N92": 2.73, "N92–Ga106": 2.69}}]}}, {"charge": "0", "formation_energy_eV": {"HSE06": 1.49, "HISS": 1.32, "r²SCAN": 1.37}, "in_HSE06": {"net_spin_moment_mu_B": 0, "atoms": [{"atom": "O286", "bonds_angstrom": {"N93": 1.431, "Ga118": 1.801, "Ga138": 2.092}, "bond_angles_degrees": [103.9, 121.9, 134.0], "iao_charge": -0.5}, {"atom": "N93", "bonds_angstrom": {"O286": 1.431, "Ga108": 1.941, "Ga78": 1.954, "Ga109": 1.954}, "bond_angles_degrees": [85.7, 90.0, 115.6, 116.3, 121.0, 121.8], "iao_charge": -0.51, "iao_charge_in_the_clean_stack": -0.85}, {"atom": "Ga118", "bonds_angstrom": {"O286": 1.801, "N104": 1.895, "N103": 1.907, "N133": 1.952}, "bond_angles_degrees": [81.0, 105.1, 106.0, 117.4, 118.4, 118.9], "iao_charge": 0.91, "iao_charge_in_the_clean_stack": 0.85}], "new_bonds_angstrom": {"N93–O286": 1.43, "Ga118–O286": 1.8, "Ga138–O286": 2.09}, "broken_bonds_angstrom": {"N93–Ga118": 2.98}, "largest_move_of_a_host_atom_angstrom": {"within 5 Å": 0.53, "beyond": 0.1}, "included_correction_for_periodic_images_eV": 0.0, "near_atoms_angstrom": {"O286": [0.0, 0.0, 0.0], "N93": [1.0, 0.24, -1.0], "Ga118": [-1.72, -0.54, -0.05], "Ga138": [0.45, 0.05, 2.04], "Ga109": [1.11, 2.04, -0.24], "Ga108": [2.06, -1.21, -0.28], "N133": [-1.48, -0.46, 1.89], "N124": [1.02, 1.9, 1.73], "N123": [1.93, -1.17, 1.67], "N104": [-2.65, 0.88, -0.9], "N103": [-1.71, -2.26, -0.87], "Ga78": [0.59, 0.13, -2.91], "N94": [-0.33, 3.15, -0.88], "Ga119": [-2.08, 2.61, -0.22], "N92": [1.42, -2.93, -0.89], "Ga106": [-0.33, -3.46, -0.17], "N73": [-1.2, -0.39, -3.45]}}, "change of HSE06's formation energy in a cell of twice the area, eV": -0.05, "higher_forms_without_the_electronic_search": {"r²SCAN": [{"eV_higher": 0.11, "net_spin_moment_mu_B": 0, "new_bonds_angstrom": {"Ga78–O286": 1.86, "N93–Ga138": 2.32, "N93–O286": 1.46, "Ga118–O286": 1.9}, "broken_bonds_angstrom": {"Ga78–N93": 2.92, "N93–Ga118": 2.44}}, {"eV_higher": 0.26, "net_spin_moment_mu_B": 0, "new_bonds_angstrom": {"N92–O286": 1.46, "Ga106–O286": 1.8, "Ga108–O286": 2.15, "Ga137–O286": 2.26, "O155–Al213": 2.13, "Al178–O217": 2.22}, "broken_bonds_angstrom": {"N92–Ga106": 2.95}}, {"eV_higher": 0.29, "net_spin_moment_mu_B": 0, "new_bonds_angstrom": {"Ga77–O286": 1.8, "N92–O286": 1.45, "Ga106–O286": 2.04}, "broken_bonds_angstrom": {"Ga77–N92": 2.97}}, {"eV_higher": 0.76, "net_spin_moment_mu_B": 0, "new_bonds_angstrom": {"N63–N93": 1.5, "Ga77–N93": 2.02, "Ga78–O286": 2.07, "Ga108–O286": 2.24, "Ga109–O286": 1.92, "Ga118–O286": 1.92, "O155–Al213": 2.18, "Al178–O217": 2.27}, "broken_bonds_angstrom": {"N63–Ga78": 2.81, "N93–Ga109": 3.89, "N93–Ga118": 3.66}}]}}], "to_add_to_HSE06's_formation_energies_eV": {"with O from amorphous Al₂O₃ that is in equilibrium with the element Al": 5.0}, "agreement_of_the_functionals": {"formation_energies_of_one_sign": "2 of 3"}, "run_times": ["r²SCAN relaxation in our DFT code, 36 runs (285 to 286 atoms): 92 to 1,158 s each on 16 vCPUs (AMD EPYC, AMD EPYC 9755, Intel Xeon, Intel Xeon 6975P-C).", "search of the defect's forms with the learned potential PET-MAD, 2 runs (286 atoms): 467 to 493 s each on 16 vCPUs (AMD EPYC).", "r²SCAN single point with a search for lower states in our DFT code, 4 runs (285 to 286 atoms): 141 to 556 s each on 16 vCPUs (AMD EPYC).", "r²SCAN rough single points on the proposed forms in our DFT code, 6 runs (286 atoms): 134 to 388 s each on 16 vCPUs (AMD EPYC, Intel Xeon).", "relaxations with a learned potential, and not DFT, 6 runs (286 atoms): 8 to 25 s each on one shared H100.", "HSE06 relaxation in our DFT code, 3 runs (285 to 286 atoms): 338 to 405 s each on 16 vCPUs (AMD EPYC).", "HSE06 single point with a search for lower states in our DFT code, 4 runs (285 to 286 atoms): 611 to 2,743 s each on 32 vCPUs (AMD EPYC, Intel Xeon).", "HSE06 relaxation in our DFT code, 4 runs (286 atoms): 321 to 565 s each on 32 vCPUs (AMD EPYC).", "HISS single point with a search for lower states in our DFT code, 3 runs (286 atoms): 76 to 100 s each on one H100.", "HISS single point with a search for lower states in our DFT code (285 atoms): 607 s on 32 vCPUs (AMD EPYC).", "TASK single point with a search for lower states in our DFT code, 3 runs (286 atoms): 15 to 26 s each on one H100.", "TASK single point with a search for lower states in our DFT code (285 atoms): 132 s on 16 vCPUs (AMD EPYC).", "HSE06 single point with a search for lower states in our DFT code, 2 runs (286 atoms): 86 to 99 s each on one H100.", "r²SCAN relaxation in our DFT code (285 atoms): 13 s on one H100.", "HSE06 relaxation in our DFT code (570 atoms): 684 s on 60 vCPUs (Intel Xeon).", "HSE06 relaxation in our DFT code, 3 runs (571 atoms): 54 to 107 s each on one H100."]}